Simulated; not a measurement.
{"formula": "C12H16F6N2O4V2", "space_group": "P-1", "property": "relaxed structure and formation energy", "method": {"name": "r²SCAN+rVV10", "program": "dft", "known_error": "On molecular and organic crystals with hydrogen in our tests, none with a Hubbard U, it put 14 formation energies 0.1 eV per atom below their measured enthalpies, and made volumes 5% too small, on average. Its competing phases and elements may have used any of our builds. Put on one zero, their energies agreed within 0.13 meV per atom in nine of ten, but about one magnetic run in fifty ended in another state."}, "notes": ["The hull is built from a list of measured and predicted phases of these elements, in the same method. Most of those were relaxed by a learned potential and then loosely by DFT, which in a few left the potential's cell as it was.", "In our tests the cohesive energies of 22 transition metals missed by 0.4 eV per atom on average, and a compound carries its elements' errors in proportion.", "The formation energy leaves out zero-point energy, which matters with so much hydrogen, and in our tests those of compounds rich in N–H bonds lay 0.06 to 0.19 eV per atom below their measured enthalpies.", "An organic compound can lie far above the hull and still keep, since its bonds change only over high barriers.", "The groups are judged by their atoms' distances, and leave out bonds to metals.", "A label such as H1 counts that element's sites, in the structure's order.", "Our list of phases has no other structure of this formula, so none was compared.", "Its gap is called direct or indirect in the zone of the magnetic cell, which is twice as large as the crystal's primitive cell and folds its bands.", "Without a U, the gap in r²SCAN+rVV10 of a compound with moments on an open d shell can be several times too narrow.", "r²SCAN+rVV10 can choose the wrong magnetic order, or give one to a crystal that really has none."], "structure": {"cell": {"a": 3.851, "b": 10.266, "c": 11, "alpha": 63.05, "beta": 82.94, "gamma": 87.03}, "sites": [["N", "2i", 0.1423, 0.2559, 0.0795], ["H", "2i", 0.082, 0.4257, 0.133], ["H", "2i", 0.0728, 0.3906, 0.4686], ["H", "2i", 0.1989, 0.0814, 0.0338], ["H", "2i", 0.1747, 0.0828, 0.7523], ["H", "2i", 0.3089, 0.3213, -0.0077], ["H", "2i", 0.307, 0.7192, 0.6541], ["H", "2i", 0.4691, 0.3908, 0.4753], ["H", "2i", 0.4637, 0.8821, 0.4518], ["V", "2i", 0.3303, 0.6598, 0.2502], ["C", "2i", 0.0092, 0.3138, 0.1631], ["C", "2i", 0.0773, 0.1176, 0.107], ["C", "2i", 0.1269, 0.971, 0.7742], ["C", "2i", 0.1961, 0.7698, 0.7173], ["C", "2i", 0.2623, 0.9167, 0.6819], ["C", "2i", 0.4593, 0.0147, 0.5538], ["O", "2i", 0.2935, 0.4271, 0.4098], ["O", "2i", 0.3482, 0.8264, 0.1363], ["F", "2i", 0.175, 0.3769, 0.723], ["F", "2i", 0.2613, 0.6944, 0.4117], ["F", "2i", 0.409, 0.5737, 0.127]], "relaxed_in": "r²SCAN+rVV10", "before_relaxation": {"source": "a measured one from the Crystallography Open Database", "space_group": "P-1", "cell": {"a": 3.78, "b": 10.362, "c": 11.297, "alpha": 62.92, "beta": 82.3, "gamma": 87.6}, "sites": [["N", "2i", 0.1377, 0.2562, 0.0793], ["H", "2i", 0.0692, 0.411, 0.1382], ["H", "2i", 0.097, 0.396, 0.452], ["H", "2i", 0.1513, 0.0824, 0.0466], ["H", "2i", 0.1861, 0.0669, 0.7517], ["H", "2i", 0.2697, 0.3112, 0.0033], ["H", "2i", 0.2765, 0.7308, 0.6591], ["H", "2i", 0.458, 0.396, 0.458], ["H", "2i", 0.4603, 0.8942, 0.4586], ["V", "2i", 0.319, 0.6596, 0.2522], ["C", "2i", 0.0154, 0.3127, 0.1624], ["C", "2i", 0.065, 0.1187, 0.1083], ["C", "2i", 0.1344, 0.9694, 0.7724], ["C", "2i", 0.1875, 0.7713, 0.7174], ["C", "2i", 0.2623, 0.9161, 0.6811], ["C", "2i", 0.4611, 0.0148, 0.5519], ["O", "2i", 0.2973, 0.4265, 0.409], ["O", "2i", 0.3575, 0.8258, 0.1398], ["F", "2i", 0.166, 0.3718, 0.7256], ["F", "2i", 0.2704, 0.6965, 0.4062], ["F", "2i", 0.4155, 0.5776, 0.1301]]}}, "values": {"formation_energy_eV_per_atom": -0.912, "energy_above_hull_meV_per_atom": 151, "cohesive_energy_eV_per_atom": 4.87, "band_gap_eV": 0.88, "gap_is_direct": false, "least_direct_gap_eV": 0.9, "density_g_per_cm3": 2.02, "volume_Å3_per_atom": 9.16, "magnetic_order": "antiferromagnetic", "kind_of_order_is_decided_in_this_method": true, "net_moment_μB_per_formula_unit": 0.0, "covalent_groups_of_non_metals_per_formula_unit": {"C12H12N2": 1, "H2O": 2}, "dimensions_of_bonding": 1, "is_polar": false, "nearest_neighbours_Å": {"H–O": 0.98, "N–H": 1.05, "H–C": 1.08, "C–C": 1.35, "H–F": 1.6, "V–O": 1.6, "V–F": 1.91}, "neighbours": {"N": "1 H at 1.05 Å and 2 C at 1.34 and 1.35 Å (C–N–C 122°)", "H1, H3, H4, H6 and H8": "1 C at 1.08 to 1.09 Å", "H2 and H7": "1 O at 0.98 Å, facing 1 F at 1.62 to 1.68 Å (O–H···F 170 to 171°)", "H5": "1 N at 1.05 Å, facing 1 F at 1.60 Å (N–H···F 172°)", "V": "2 O at 1.60 and 2.23 Å and 4 F (1 at 1.91, 2 at 1.95 and 1 at 1.96 Å) [VO₂F₄ octahedron, uneven bonds, angles 78 to 101°]", "C1 and C2": "1 H at 1.08 Å, 1 N at 1.34 to 1.35 Å and 1 C at 1.37 to 1.38 Å (N–C–C 120°)", "C3, C4 and C6": "1 H at 1.08 to 1.09 Å and 2 C at 1.35 to 1.45 Å (C–C–C 120 to 124°)", "C5": "3 C (2 at 1.40 and 1 at 1.45 Å)", "O1": "2 H at 0.98 Å (103° apart) and 1 V at 2.23 Å", "O2": "1 V at 1.60 Å", "F1": "2 V at 1.95 and 1.96 Å (159° apart)", "F2 and F3": "1 H at 1.60 to 1.62 Å (bonded to another atom) and 1 V at 1.91 to 1.95 Å"}, "shortest_distances_of_other_pairs_Å": {"V–V": 3.85}, "lowest_mixture_of_other_formulas": [{"formula": "(NH4)2VF5", "space_group": "Pnma", "share_of_atoms": 0.381, "formation_energy_eV_per_atom": -1.581}, {"formula": "C", "share_of_atoms": 0.272}, {"formula": "H2O", "space_group": "R-3", "share_of_atoms": 0.184, "formation_energy_eV_per_atom": -1.067, "structure_is_from": "the Materials Project"}, {"formula": "CH4", "space_group": "I-43m", "share_of_atoms": 0.068, "formation_energy_eV_per_atom": -0.258, "structure_is_from": "the Materials Project"}, {"formula": "V3O4F2", "space_group": "Pmn2_1", "share_of_atoms": 0.061, "formation_energy_eV_per_atom": -2.929, "structure_is_from": "the Materials Project"}, {"formula": "VF3·2H2O", "space_group": "P2_1/c", "share_of_atoms": 0.034, "formation_energy_eV_per_atom": -1.984}], "energy_above_that_mixture_meV_per_atom": 151}, "measured": ["Measured at 93 K: a = 3.780 Å, b = 10.362 Å, c = 11.297 Å, α = 62.92°, β = 82.30° and γ = 87.60° (Aldous et al., Acta Crystallographica C, 2010; COD 2017651). The relaxed volume is 1.4% smaller. In the measured cell, the relaxed fractional coordinates put every atom but H within 0.08 Å of its measured place, and every H within 0.22 Å. A measured place of H is often rough, above all where it was found with X-rays, which hardly see H and put it too near the atom that it is bonded to.", "Measured: volume 9.29 Å³/atom (93 K, diffraction)."], "notes_on_the_results": {"notes": ["DFT reaches this structure both by itself and after a learned potential has taken the relaxation's first steps. No distortion of lower symmetry was looked for, except any that an order of spins or orbitals brings, so the crystal may be unstable against one.", "Through its 2 O and 4 F, V shares corners with 2 V (V–F–V 159°). That count leaves out N and C.", "The strongest bonds, judged by their lengths, form chains and separate C₁₂H₁₂N₂ groups, and the shortest contact between those is H–F at 1.60 Å. Between atoms other than H it is O–F at 2.60 Å.", "The formation energy is relative to N₂ molecules, H₂ molecules, bcc V, graphite, O₂ molecules and F₂ molecules."]}, "run_times": {"relaxation_and_ground_state": ["The learned potential PET-OMat, first guess at the structure, which DFT may not use (42 atoms): 21 s on 4 vCPUs (Intel Xeon).", "r²SCAN+rVV10 single point, 26 runs: from 9 s (42 atoms, 40 k-points, light settings) to 40 s (42 atoms, 128 k-points, spin-polarised) on 16 vCPUs (AMD EPYC), summing to 8.2 min.", "r²SCAN+rVV10 relaxation, 7 runs (spin-polarised): from 23 s (42 atoms, 60 k-points, 2 steps) to 93 s (84 atoms, 60 k-points, 6 steps) on 16 vCPUs (AMD EPYC), summing to 6.6 min.", "r²SCAN+rVV10 single point with band energies, 2 runs (84 atoms, 60 k-points, spin-polarised): 84 s (bands at 45 k-points) and 2.7 min (bands at 145 k-points) on 16 vCPUs (AMD EPYC).", "Together these used 5.0 vCPU-hours."]}}